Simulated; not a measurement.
{"formula": "LiUO2(AsO4)·4H2O", "space_group": "P4/n", "property": "phonon spectrum", "method": {"name": "harmonic phonons by finite displacements in r²SCAN+rVV10", "program": "The DFT code for the forces and phonopy 4.13 for the interpolation, with our own scripts for the force constants and sums", "known_error": "In our tests of r²SCAN on insulators without moments, the highest optical frequency at Γ, without any longitudinal shift, was typically 1.3% from the measured one (91 crystals) and the entropy at 298 K 1.2% (62), with nine in ten within about 6 and 4%, but one soft polar mode was 30% too low."}, "notes": ["The force constants are from frozen waves at 6 distinct wavevectors, on a superlattice that is at least 13 Å across.", "The LO–TO splitting is from Born charges and ε∞ found by perturbation theory with r²SCAN.", "The sums over the modes are given whether or not the crystal survives to each temperature, and leave out anharmonicity and thermal expansion.", "An instability between the calculated wavevectors could be missed, as could a weak one to a uniform strain.", "The Debye temperature is that of a Debye spectrum with the same mean frequency, and can lie far from the usual one, which rests on the sound waves.", "The dispersion's lines are in the reciprocal axes of the conventional cell, and run from Γ up to the wave that doubles the primitive cell. A point with * is interpolated, which is least sure for the lowest branches, and can make a real mode imaginary. At ζ = 0 the longitudinal modes have their shift for that direction. Only the lowest and the highest modes are listed, and … stands for the rest.", "The vibrations are calculated without spin–orbit coupling, which can shift them with such heavy atoms.", "The remaining notes are on the crystal's structure and ground state.", "Where empty 5f levels set the gap, that in r²SCAN+rVV10 can be far narrower than a hybrid functional's, and we haven't tested it against measurement.", "With spin–orbit coupling a gap in r²SCAN+rVV10 is usually too narrow, so it needn't be nearer the real one than the gap without."], "structure": {"origin_choice": 2, "cell": {"a": 6.993, "c": 9.052}, "sites": [["Li", "2a", 0.25, 0.75, 0], ["U", "2c", 0.25, 0.25, 0.3889], ["H", "8g", 0.0807, 0.1087, 0.8918], ["H", "8g", 0.0717, 0.8376, 0.2229], ["As", "2b", 0.25, 0.75, 0.5], ["O", "2c", 0.25, 0.25, 0.1914], ["O", "2c", 0.25, 0.25, 0.5863], ["O", "8g", 0.0283, 0.8052, 0.1231], ["O", "8g", 0.0713, 0.6824, 0.6134]], "relaxed_in": "r²SCAN+rVV10", "starting_structure": "a measured one, of the deuterated compound, from the Crystallography Open Database"}, "values": {"has_imaginary_modes": false, "highest_frequency_cm-1": 3541, "optical_frequencies_at_gamma_cm-1": [46, 46, 58, 58, 67, 93, 93, 93, 99, 99, 101, 113, 124, 124, 135, 153, 161, 161, 168, 173, 173, 176, 178, 180, 180, 188, 196, 196, 204, 218, 218, 222, 222, 223, 229, 231, 231, 233, 237, 237, 242, 271, 271, 280, 289, 289, 291, 293, 309, 391, 391, 395, 404, 404, 415, 440, 461, 466, 466, 469, 469, 473, 489, 500, 544, 544, 551, 571, 591, 591, 642, 645, 678, 678, 691, 704, 704, 712, 721, 721, 722, 754, 754, 792, 792, 805, 806, 806, 816, 819, 819, 822, 861, 885, 904, 914, 933, 969, 993, 1676, 1676, 1680, 1680, 1693, 1695, 1702, 1710, 3388, 3389, 3423, 3423, 3424, 3424, 3437, 3447, 3477, 3494, 3494, 3496, 3496, 3511, 3520, 3541], "frequencies_at_zone_boundary_cm-1": {"Z": [18, 18, 38, 42, 42, 55, 55, 68, 92, 92, 103, 107, 107, 108, 119, 121, 121, 133, 138, 158, 167, 167, 170, 170, 175, 175, 178, 188, 192, 198, 198, 205, 218, 218, 222, 224, 224, 226, 231, 231, 234, 238, 238, 242, 271, 271, 281, 287, 287, 293, 301, 309, 390, 391, 391, 405, 405, 419, 441, 463, 466, 466, 468, 468, 473, 498, 500, 543, 543, 560, 562, 591, 591, 641, 645, 679, 679, 703, 703, 706, 711, 719, 728, 749, 755, 755, 790, 790, 809, 809, 816, 816, 816, 820, 822, 861, 883, 894, 903, 967, 990, 991, 1676, 1676, 1680, 1680, 1692, 1695, 1704, 1717, 3389, 3390, 3422, 3422, 3424, 3424, 3437, 3447, 3494, 3494, 3496, 3496, 3511, 3518, 3524, 3541], "X": [36, 36, 37, 37, 75, 75, 83, 83, 90, 90, 95, 95, 113, 113, 116, 116, 131, 131, 136, 136, 159, 159, 172, 172, 178, 178, 191, 191, 196, 196, 203, 203, 214, 214, 220, 220, 230, 230, 232, 232, 238, 238, 257, 257, 268, 268, 279, 279, 295, 295, 306, 306, 394, 394, 404, 404, 417, 417, 450, 450, 464, 464, 471, 471, 478, 478, 529, 529, 539, 539, 591, 591, 623, 623, 646, 646, 690, 690, 700, 700, 714, 714, 732, 732, 764, 764, 776, 776, 807, 807, 815, 815, 834, 834, 867, 867, 905, 905, 924, 924, 979, 979, 1679, 1679, 1681, 1681, 1695, 1695, 1704, 1704, 3387, 3387, 3424, 3424, 3433, 3433, 3446, 3446, 3481, 3481, 3496, 3496, 3504, 3504, 3534, 3534], "R": [36, 36, 40, 40, 80, 80, 85, 85, 88, 88, 105, 105, 111, 111, 118, 118, 125, 125, 133, 133, 161, 161, 169, 169, 172, 172, 192, 192, 193, 193, 204, 204, 217, 217, 223, 223, 228, 228, 232, 232, 239, 239, 252, 252, 270, 270, 278, 278, 297, 297, 307, 307, 393, 393, 396, 396, 419, 419, 451, 451, 463, 463, 469, 469, 483, 483, 528, 528, 541, 541, 592, 592, 623, 623, 642, 642, 691, 691, 700, 700, 714, 714, 732, 732, 770, 770, 778, 778, 805, 805, 813, 813, 825, 825, 864, 864, 902, 902, 928, 928, 984, 984, 1678, 1678, 1683, 1683, 1695, 1695, 1705, 1705, 3387, 3387, 3425, 3425, 3432, 3432, 3444, 3444, 3484, 3484, 3497, 3497, 3504, 3504, 3533, 3533], "M": [48, 48, 51, 51, 77, 77, 84, 84, 94, 94, 105, 105, 108, 108, 128, 128, 144, 144, 148, 148, 152, 152, 154, 154, 166, 166, 192, 192, 194, 194, 203, 203, 220, 220, 223, 223, 225, 225, 235, 235, 246, 246, 261, 261, 268, 268, 270, 270, 296, 296, 309, 309, 389, 389, 406, 406, 426, 426, 450, 450, 455, 455, 470, 470, 475, 475, 529, 529, 544, 544, 605, 605, 634, 634, 636, 636, 670, 670, 698, 698, 708, 708, 730, 730, 768, 768, 799, 799, 805, 805, 824, 824, 826, 826, 863, 863, 908, 908, 923, 923, 977, 977, 1674, 1674, 1694, 1694, 1695, 1695, 1697, 1697, 3386, 3386, 3427, 3427, 3435, 3435, 3441, 3441, 3480, 3480, 3493, 3493, 3513, 3513, 3528, 3528], "A": [51, 51, 62, 62, 79, 79, 83, 83, 90, 90, 103, 103, 106, 106, 135, 135, 141, 141, 147, 147, 149, 149, 153, 153, 168, 168, 188, 188, 193, 193, 199, 199, 220, 220, 225, 225, 226, 226, 239, 239, 246, 246, 261, 261, 266, 266, 270, 270, 299, 299, 308, 308, 390, 390, 396, 396, 428, 428, 451, 451, 456, 456, 468, 468, 482, 482, 529, 529, 543, 543, 605, 605, 632, 632, 633, 633, 673, 673, 696, 696, 710, 710, 729, 729, 771, 771, 796, 796, 801, 801, 822, 822, 829, 829, 863, 863, 904, 904, 922, 922, 983, 983, 1674, 1674, 1695, 1695, 1697, 1697, 1697, 1697, 3386, 3386, 3424, 3424, 3438, 3438, 3441, 3441, 3480, 3480, 3491, 3491, 3513, 3513, 3529, 3529]}, "dispersion_cm-1": {"(ζ, 0, 0)": {"ζ = 0": [0, 0, 0, 46, 46, 58, 62, 67, 93, 93, 93, 99, 99, 101, 113, 124, 124, 135, 153, 161, 161, "…", 3496, 3496, 3503, 3511, 3520, 3541], "ζ = 1/4*": [17, 21, 44, 48, 64, 68, 73, 75, 82, 85, 94, 99, 106, 110, 118, "…", 3497, 3498, 3510, 3525, 3539], "ζ = 1/2": [36, 36, 37, 37, 75, 75, 83, 83, 90, 90, 95, 95, 113, 113, 116, 116, 131, 131, 136, 136, 159, 159, 172, 172, 178, 178, 191, 191, 196, 196, "…", 3446, 3446, 3481, 3481, 3496, 3496, 3504, 3504, 3534, 3534]}, "(ζ, ζ, 0)": {"ζ = 0": [0, 0, 0, 46, 46, 58, 62, 67, 93, 93, 93, 99, 99, 101, 113, 124, 124, 135, 153, 161, 161, "…", 3496, 3496, 3503, 3511, 3520, 3541], "ζ = 1/4*": [24, 48, 52, 62, 67, 70, 71, 75, 79, 90, 102, 106, 110, 111, 116, "…", 3495, 3502, 3512, 3525, 3537], "ζ = 1/2": [48, 48, 51, 51, 77, 77, 84, 84, 94, 94, 105, 105, 108, 108, 128, 128, 144, 144, 148, 148, 152, 152, 154, 154, 166, 166, 192, 192, 194, 194, "…", 3441, 3441, 3480, 3480, 3493, 3493, 3513, 3513, 3528, 3528]}, "(0, 0, ζ)": {"ζ = 0": [0, 0, 0, 46, 46, 58, 58, 67, 93, 93, 93, 99, 99, 103, 113, 124, 124, 135, 154, 161, 161, 173, 173, 176, "…", 3496, 3496, 3511, 3520, 3523, 3541], "ζ = 1/4*": [12, 12, 27, 45, 45, 56, 56, 67, 93, 93, 99, 102, 102, 103, 118, 123, 123, 129, 152, 163, 163, 166, "…", 3496, 3496, 3511, 3519, 3524, 3541], "ζ = 1/2": [18, 18, 38, 42, 42, 55, 55, 68, 92, 92, 103, 107, 107, 108, 119, 121, 121, 133, 138, 158, 167, 167, "…", 3496, 3496, 3511, 3518, 3524, 3541]}}, "density_of_states": {"bin_width_cm-1": 200, "percent_of_modes": [24, 20, 13, 13, 11, 0, 0, 0, 6, 0, 0, 0, 0, 0, 0, 0, 2, 11]}, "mean_frequency_cm-1": 881, "mean_frequency_by_element_cm-1": {"Li": 413, "U": 143, "H": 1689, "As": 329, "O": 411}, "debye_temperature_of_the_mean_frequency_K": 1691, "widest_gap_cm-1": 1668, "branch_groups": [{"branches": 52, "range_cm-1": [0, 313], "kinetic_energy_percent": {"O": 74, "U": 11}}, {"branches": 6, "range_cm-1": [388, 428], "kinetic_energy_percent": {"O": 84}}, {"branches": 44, "range_cm-1": [440, 993], "kinetic_energy_percent": {"H": 52, "O": 34, "Li": 10}}, {"branches": 8, "range_cm-1": [1674, 1718], "kinetic_energy_percent": {"H": 93}}, {"branches": 2, "range_cm-1": [3386, 3390], "kinetic_energy_percent": {"H": 95}}, {"branches": 6, "range_cm-1": [3422, 3447], "kinetic_energy_percent": {"H": 94}}, {"branches": 8, "range_cm-1": [3477, 3541], "kinetic_energy_percent": {"H": 94}}], "zero_point_energy_meV_per_atom": 163.9, "vibrational_free_energy_meV_per_atom": {"50 K": 164, "100 K": 162, "200 K": 154, "298 K": 140, "600 K": 71, "1000 K": -66}, "vibrational_entropy_J_per_K_mol_atoms": {"50 K": 1.6, "100 K": 4.7, "200 K": 10.8, "298 K": 15.9, "600 K": 27.6, "1000 K": 37.7}, "isochoric_heat_capacity_J_per_K_mol_atoms": {"50 K": 2.8, "100 K": 6.5, "200 K": 11.3, "298 K": 14.3, "600 K": 18.6, "1000 K": 20.9}, "isochoric_specific_heat_at_298_K_J_per_g_K": 0.616, "mean_on_site_force_constant_N_per_m": {"Li": 80, "U": 772, "H": 264, "As": 792, "O": 375}, "rms_displacement_along_one_axis_at_298_K_Å": {"Li": 0.155, "U": 0.103, "H": 0.196, "As": 0.106, "O": 0.145}, "rms_displacement_along_one_axis_at_0_K_Å": {"Li": 0.09, "U": 0.033, "H": 0.144, "As": 0.04, "O": 0.072}, "rms_displacement_by_axis_at_298_K_Å": {"Li": {"c": 0.156, "perpendicular to c": 0.154}, "U": {"c": 0.119, "perpendicular to c": 0.094}, "H": {"c": 0.194, "perpendicular to c": 0.198}, "As": {"c": 0.124, "perpendicular to c": 0.097}, "O": {"c": 0.144, "perpendicular to c": 0.145}}}, "ground_state": {"method": "r²SCAN+rVV10", "program": "dft", "energy_above_hull_meV_per_atom": 0, "magnetic_order": "none"}, "notes_on_the_results": {"notes": ["The optical frequencies at Γ are without the shift of the longitudinal modes, which takes none above the highest.", "The zone's boundary is listed only where a wave doubles the cell. The softest mode there has 56% of its kinetic energy on U, 25% on O and 19% on As, and moves the atoms mostly perpendicular to c."]}, "run_times": {"this_property": ["r²SCAN+rVV10 single point, 148 runs: from 12 s (42 atoms, 32 k-points) to 36 s (84 atoms, 16 k-points) on 16 vCPUs (AMD EPYC), summing to 58 min.", "r²SCAN DFPT permittivity and Born charges with their ground state (42 atoms, 36 k-points, 144-point k-mesh for the field's response in a reduced basis): 5.1 min on 16 vCPUs (AMD EPYC).", "phonopy, phonon spectrum and thermal properties from given force constants (42 atoms): 7 s on 4 vCPUs (AMD EPYC).", "phonopy, phonon density of states from given force constants (42 atoms): 3 s on 4 vCPUs (AMD EPYC).", "phonopy, phonon dispersion from given force constants (42 atoms): 2 s on 4 vCPUs (AMD EPYC).", "Together these used 17 vCPU-hours."]}}